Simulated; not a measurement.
{"formula": "KBPO4F", "space_group": "Cc", "property": "Pockels effect", "method": {"name": "r²SCAN perturbation theory for χ⁽²⁾, the Raman tensors, the Born charges and the vibrations at Γ, in a clamped cell at 0 K and at low optical frequency", "program": "Our DFT code, with our own scripts for combining those by Veithen, Gonze and Ghosez's formula", "known_error": "In our tests on ten bulk crystals with gaps over 1.5 eV in r²SCAN, a main entry was typically 16% from the measured one and 0.6 to 1.3 times it, but three or four times off against films of AlN and GaN, and other entries were rougher."}, "notes": ["r is in Voigt's notation, with x, y and z along a, b and c. Symmetry gives the entries that aren't listed, and all change sign in the inverted crystal.", "Each largest value is over all polarisations of the light and directions of the field. The field's sense, which isn't given, is the one that makes r positive, and its parts' signs follow that.", "A field E changes the refractive index n by −n³rE/2.", "The electrons' and the ions' parts are given for the six largest entries only.", "The remaining notes are on the crystal's structure and ground state.", "The gap in r²SCAN is typically 20 to 30% too narrow, by our tests."], "structure": {"cell": {"a": 4.303, "b": 7.906, "c": 12.104, "beta": 90.33}, "sites": [["K", "4a", 0, 0.1511, 0], ["B", "4a", 0.096, 0.1602, 0.6992], ["P", "4a", 0.089, 0.4832, 0.7798], ["O", "4a", 0.2401, 0.3203, 0.7312], ["O", "4a", 0.3383, 0.0315, 0.6915], ["O", "4a", 0.3538, 0.3824, 0.2774], ["O", "4a", 0.4724, 0.0308, 0.3946], ["F", "4a", 0.4706, 0.3261, 0.0907]], "relaxed_in": "r²SCAN", "starting_structure": "a calculated one from the Materials Cloud three-dimensional crystals database, as copied in the data set Massive Atomic Diversity"}, "values": {"largest_r_pm_per_V": 0.96, "largest_n3r_pm_per_V": 3.19, "largest_n3r_over_the_permittivity_along_the_field_pm_per_V": 0.7, "of_the_largest_r": {"light_polarised": "at θ = 41° from z and φ = 180° from x", "field": "at θ = 2° from z and φ = 180° from x", "electrons_part_pm_per_V": 0.17, "ions_part_pm_per_V": 0.79, "clamped_permittivity_along_the_field": 4.55, "vibrations_that_give_most": [{"frequency_cm-1": 146, "part_pm_per_V": 0.38, "kinetic_energy": "48% on K, 32% on O and 15% on F"}, {"frequency_cm-1": 1234, "part_pm_per_V": -0.28, "kinetic_energy": "57% on O and 42% on P"}]}, "r_pm_per_V": {"r53": 0.74, "r31": 0.67, "r21": -0.42, "r62": -0.41, "r42": 0.4, "r11": -0.31, "r33": -0.29, "r51": 0.21, "r23": 0.19, "r13": -0.14}, "electrons_parts_pm_per_V": {"r53": 0.32, "r31": 0.34, "r21": -0.41, "r62": -0.41, "r42": 0.17, "r11": -0.15}, "ions_parts_pm_per_V": {"r53": 0.42, "r31": 0.33, "r21": -0.02, "r62": 0.0, "r42": 0.24, "r11": -0.16}, "refractive_indices_for_light_polarised": {"at θ = 6° from z and φ = 0° from x": 1.48, "at θ = 84° from z and φ = 180° from x": 1.504, "along b": 1.51}}, "ground_state": {"method": "r²SCAN", "program": "our DFT code", "energy_above_hull_meV_per_atom": 0, "magnetic_order": "none"}, "notes_on_the_results": {"notes": ["The electrons' response keeps r²SCAN's own gap, which is about 7.1 eV on its k-mesh, though a mesh can miss the band edges. The cell is clamped, as above its acoustic resonances, so the part that a piezoelectric strain adds is left out.", "The product n³r is largest for about the same light and field as r.", "The ratio of n³r to the clamped permittivity along the field is largest for about the same light and field as r.", "The remaining notes are on the crystal's structure and ground state.", "An estimate puts this formula's other structure higher. It rests on a stored DFT result in VASP's r²SCAN, shifted by a fit to the scale of our DFT code's r²SCAN. Only the shift depends on a structure that a learned potential relaxed."]}, "run_times": {"this_property": ["Our DFT code, r²SCAN DFPT Raman tensors and χ⁽²⁾ with their ground state (16 atoms, 32 k-points, 50-point k-mesh for the density and further k-points of its own for the field's response): 29 s on 16 vCPUs (AMD EPYC).", "Our DFT code, r²SCAN DFPT Γ-point phonons, permittivity and Born charges with their ground state (16 atoms, 48 k-points, further k-points of its own for the field's response): 31 s on 16 vCPUs (AMD EPYC).", "Together these used 16 vCPU-minutes."]}}